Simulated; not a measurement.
{"formula": "CaMg5Pd6", "space_group": "P2/m", "property": "orbital make-up of the electronic states", "method": {"name": "r²SCAN, with Löwdin's projections of the states", "program": "our DFT code", "known_error": "In our tests on 61 crystals, our DFT code and VASP agreed within 0.05 eV on a centre and 1 point on a share nine times in ten, but another choice of orbitals often changes a share by 10 to 60% of itself, and typically moves a centre by 0.1 eV, or by 0.3 for an early metal's d and 0.7 for a metal's p."}, "notes": ["Our DFT code projects the states on free atoms' orbitals, made orthogonal by Löwdin's method, and our own script averages over energy, so counts and shares are approximate.", "A shell's centre is the mean energy of the middle 80% of its filled states, over all its element's atoms, and its marks are the means around their 10% and 90% points. Its count includes its share of the bonds, so a formally empty shell has one too.", "Energies are from the Fermi level, and states are counted down to −12 eV. A shell may have gaps between its marks, so its centre is a mean and needn't be a level. Weight in a distant band can pull a mark far out, and the centre too.", "Densities of states are of both spins, and are converged to about 5%, except beside narrow peaks and in dips. Those at the Fermi level are averaged over about 0.1 eV, so beside a steep edge they take in its tail.", "The empty d shell of Ca is projected on for the shares, and not for the counts.", "The d shell of Ca is wide enough to take in part of the neighbours' states, so its weight at the Fermi level can be too high."], "caution": "Some of these results are doubtful; see the notes after them.", "structure": {"cell": {"a": 4.473, "b": 6.642, "c": 7.005, "beta": 106.39}, "sites": [["Ca", "1a", 0, 0, 0], ["Mg", "1b", 0, 0.5, 0], ["Mg", "2m", 0.3297, 0, 0.6575], ["Mg", "2n", 0.333, 0.5, 0.6684], ["Pd", "2j", 0.5, 0.2668, 0], ["Pd", "4o", 0.1724, 0.2607, 0.3422]], "relaxed_in": "r²SCAN", "starting_structure": "a calculated one from the Alexandria database"}, "values": {"filled_shells": {"Pd 4d": {"electrons_per_atom": 9.7, "centre_eV": -3.18, "lower_mark_eV": -4.3, "upper_mark_eV": -2.1}}, "states_at_the_fermi_level_per_eV_per_atom": 0.33, "mean_states_per_eV_per_atom_in_ranges_from_the_fermi_level": {"−1.5 to 0 eV": 0.26, "−0.3 to 0 eV": 0.31, "0 to 0.3 eV": 0.36, "0 to 1.5 eV": 0.34}, "shares_at_the_fermi_level_percent": {"Pd 4d": 24, "Ca 3d": 7, "the rest": 70}, "states_at_the_fermi_level_per_eV_per_atom_of_its_element": {"Ca 3d": 0.26, "Pd 4d": 0.16}}, "ground_state": {"method": "r²SCAN", "program": "our DFT code", "energy_above_hull_meV_per_atom": 35, "magnetic_order": "none"}, "notes_on_the_results": {"notes": ["Within 1.5 eV of the Fermi level the density of states, per eV and atom and averaged over about 0.1 eV, is highest (0.39) at +0.35 eV. Within 1.5 eV of the Fermi level it is lowest (0.20) at −0.95 eV.", "The rest of the states lies in shells that aren't named, such as most elements' outer s, or in no orbital, as between the atoms. At the Fermi level it is so large that the named shells are a poor description. Most metals' empty p shells aren't projected on, so their neighbours' counts and shares take in part of that weight."]}, "run_times": {"this_property": ["Our DFT code, r²SCAN single point with density of states, 2 runs (12 atoms, 288 k-points, 1,500-point k-mesh for the density of states): 68 to 71 s each on 16 vCPUs (Intel Xeon).", "Of these, the runs added for the analysis of the shells (methods run: r²SCAN) used 19 vCPU-minutes.", "Of these, the runs added for the analysis of the Fermi level (methods run: r²SCAN) used 18 vCPU-minutes.", "A calculation may also rest on runs that weren't added for it."]}}